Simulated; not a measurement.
{"formula": "C8H7N3O3S", "space_group": "P-1", "property": "orbital make-up of the electronic states", "method": {"name": "r²SCAN+rVV10, with Löwdin's projections of the states", "program": "our DFT code", "known_error": "In our tests on 61 crystals, our DFT code and VASP agreed within 0.05 eV on a centre and 1 point on a share nine times in ten, but another choice of orbitals often changes a share by 10 to 60% of itself, and typically moves a centre by 0.1 eV, or by 0.3 for an early metal's d and 0.7 for a metal's p."}, "notes": ["Our DFT code projects the states on free atoms' orbitals, made orthogonal by Löwdin's method, and our own script averages over energy, so counts and shares are approximate.", "A shell's centre is the mean energy of the middle 80% of its filled states, over all its element's atoms, and its marks are the means around their 10% and 90% points. Its count includes its share of the bonds, so a formally empty shell has one too.", "Energies are from the valence-band top, and states are counted down to −12 eV. A shell may have gaps between its marks, so its centre is a mean and needn't be a level. Weight in a distant band can pull a mark far out, and the centre too.", "The shares of the highest filled and the lowest empty state are means over any states that are degenerate with them. Those within 0.3 eV can differ, since a flatter band nearby can outweigh that state.", "The rest of the states lies in shells that aren't named, such as most elements' outer s, or in no orbital, as between the atoms.", "The remaining notes are on the crystal's structure and ground state.", "In a crystal of molecules, the gap in r²SCAN+rVV10 was typically 35 to 45% narrower than by G₀W₀ in our tests."], "caution": "Some of these results are doubtful; see the notes after them.", "structure": {"cell": {"a": 6.736, "b": 7.119, "c": 10.071, "alpha": 97.93, "beta": 105.94, "gamma": 100.29}, "sites": [["C", "2i", 0.0688, 0.4315, 0.2018], ["C", "2i", 0.1679, 0.5535, 0.347], ["C", "2i", 0.1994, 0.2526, 0.4526], ["C", "2i", 0.2258, 0.4543, 0.4694], ["C", "2i", 0.2522, 0.1663, 0.5693], ["C", "2i", 0.3069, 0.5704, 0.6047], ["C", "2i", 0.3263, 0.285, 0.7023], ["C", "2i", 0.3556, 0.4871, 0.7221], ["H", "2i", -0.0051, 0.5191, 0.131], ["H", "2i", 0.0481, 0.6972, 0.8005], ["H", "2i", 0.1371, 0.1602, 0.3489], ["H", "2i", 0.1913, 0.3806, 0.1641], ["H", "2i", 0.2327, 0.0099, 0.5554], ["H", "2i", 0.3274, 0.7267, 0.6165], ["H", "2i", 0.4131, 0.576, 0.8273], ["O", "2i", 0.2032, 0.7312, 0.3672], ["O", "2i", 0.3171, 0.9718, 0.8126], ["O", "2i", 0.3079, 0.2835, 0.9566], ["N", "2i", 0.1571, 0.9792, 0.1326], ["N", "2i", 0.2577, 0.8755, 0.1114], ["N", "2i", 0.3516, 0.7509, 0.0787], ["S", "2i", 0.3789, 0.1806, 0.8527]], "relaxed_in": "r²SCAN+rVV10", "starting_structure": "a measured one from the Crystallography Open Database"}, "values": {"filled_shells": {"C 2p": {"electrons_per_atom": 2.8, "centre_eV": -4.45, "lower_mark_eV": -9.0, "upper_mark_eV": -0.9}, "H 1s": {"electrons_per_atom": 0.7, "centre_eV": -4.98, "lower_mark_eV": -9.1, "upper_mark_eV": -2.8}, "O 2p": {"electrons_per_atom": 4.7, "centre_eV": -3.46, "lower_mark_eV": -6.8, "upper_mark_eV": -0.7}, "N 2p": {"electrons_per_atom": 2.9, "centre_eV": -5.19, "lower_mark_eV": -8.0, "upper_mark_eV": -1.3}, "S 3p": {"electrons_per_atom": 1.5, "centre_eV": -7.38, "lower_mark_eV": -10.8, "upper_mark_eV": -3.9}}, "shares_within_0.3_eV_of_the_valence_band_top_percent": {"O 2p": 71, "C 2p": 23, "H 1s": 2, "the rest": 4}, "shares_within_0.3_eV_of_the_conduction_band_bottom_percent": {"C 2p": 62, "O 2p": 15, "N 2p": 12, "S 3p": 4, "H 1s": 2, "the rest": 6}, "shares_of_the_highest_filled_state_percent": {"O 2p": 71, "C 2p": 23, "H 1s": 2, "the rest": 4}, "shares_of_the_lowest_empty_state_percent": {"C 2p": 58, "O 2p": 15, "N 2p": 15, "S 3p": 4, "H 1s": 2, "the rest": 6}}, "ground_state": {"method": "r²SCAN+rVV10", "program": "our DFT code", "energy_above_hull_meV_per_atom": 363, "magnetic_order": "none"}, "notes_on_the_results": {"notes": ["What a shell has below the lowest energy that is counted, as in the 2s bands of N, O and F, is left out, so its count can be short. That limit may run through a band here, so the marks and centres of S 3p may depend on it.", "The remaining notes are on the crystal's structure and ground state.", "Its volume ends 8% smaller than in the measured structure from which it began. The calculation leaves out thermal and zero-point expansion."]}, "run_times": {"this_property": ["Our DFT code, r²SCAN+rVV10 single point with density of states (44 atoms, 48 k-points, 432-point k-mesh for the density of states): 1.9 min on 16 vCPUs (Intel Xeon)."]}}